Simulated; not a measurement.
{"material": "amorphous Hf₈₅Zr₉Sc₆ oxynitride with 50% N", "nominal_atomic_percent": {"Hf": 33.0, "N": 30.59, "O": 30.59, "Sc": 2.33, "Zr": 3.49}, "how_its_cells_were_made": "The learned potential PET-MAD-S 1.6 cooled 6 melts of about 99 atoms (starting temperature 4300 to 4500 K) at 95 to 890 K/ps, with its pressure corrected to DFT's, to 45% of their starting temperature, and then to 300 K in a few ps. VASP, in r²SCAN+rVV10 without spin, then relaxed each glass's atoms and volume at 0 K. Springs kept the hot anions from pairing. So fast a quench leaves more disorder than a real glass has, and the composition may really crystallise or unmix.", "cell": "Number 6 of 6. One cell's values scatter about the glass's.", "atoms_in_the_cell": {"Hf": 32, "N": 30, "O": 30, "Sc": 2, "Zr": 4}, "structure": {"method": "A learned potential's quench, last relaxed in r²SCAN+rVV10 by our DFT code.", "cubic_cell_side_angstrom": 10.732, "positions_angstrom": {"Hf": [[3.45, 5.44, 8.63], [3.46, 2.96, 6.15], [3.26, 2.05, 2.69], [7.45, 6.82, 2.9], [0.87, 3.54, 0.95], [1.95, 7.36, 6.42], [3.34, 10.48, 8.12], [6.35, 9.86, 9.31], [10.17, 1.1, 2.52], [0.68, 8.73, 8.88], [6.84, 4.58, 8.18], [1.97, 5.46, 3.6], [10.32, 6.52, 1.44], [3.05, 8.17, 0.51], [1.33, 2.65, 8.61], [7.03, 1.93, 2.43], [0.59, 4.04, 6.07], [9.31, 6.47, 6.2], [6.14, 1.68, 7.43], [4.62, 7.71, 3.72], [8.61, 9.39, 3.84], [5.39, 2.25, 10.52], [8.05, 4.14, 0.36], [6.0, 7.08, 10.31], [0.17, 5.7, 9.09], [8.72, 9.57, 7.41], [1.02, 0.23, 5.68], [8.44, 1.76, 5.33], [5.75, 9.86, 1.62], [6.2, 4.31, 5.17], [9.14, 8.94, 0.29], [8.83, 1.16, 9.99]], "N": [[3.88, 6.46, 10.57], [4.17, 1.03, 6.63], [1.77, 6.88, 8.48], [9.24, 8.08, 2.35], [10.38, 7.41, 10.28], [9.74, 9.94, 9.25], [5.17, 3.73, 7.09], [9.91, 4.88, 7.46], [6.86, 0.71, 0.57], [0.08, 2.02, 10.08], [7.48, 3.21, 4.05], [6.62, 8.83, 3.18], [0.62, 6.03, 5.32], [1.21, 1.94, 6.67], [1.35, 1.64, 1.99], [0.37, 4.9, 2.49], [4.86, 8.82, 5.43], [7.68, 0.46, 8.29], [8.37, 0.66, 3.53], [8.47, 5.49, 1.84], [1.77, 9.53, 6.97], [7.29, 2.9, 9.46], [6.11, 3.51, 1.34], [3.79, 9.08, 2.33], [7.18, 8.72, 0.21], [2.79, 3.85, 1.84], [7.18, 8.4, 8.12], [2.17, 9.6, 9.99], [2.23, 4.21, 7.37], [9.07, 2.7, 1.66]], "O": [[1.65, 4.39, 9.88], [5.33, 0.84, 3.01], [6.67, 0.7, 5.72], [0.16, 10.18, 3.78], [10.07, 4.77, 10.73], [2.15, 3.77, 4.64], [10.16, 2.78, 4.66], [9.76, 0.0, 0.98], [1.42, 7.64, 1.83], [5.43, 6.17, 8.49], [9.67, 0.17, 6.03], [4.63, 3.18, 4.44], [2.52, 7.69, 4.39], [7.22, 5.85, 6.6], [5.12, 0.81, 9.03], [8.42, 8.39, 5.55], [3.75, 6.04, 2.87], [10.23, 7.92, 7.3], [2.7, 1.44, 9.18], [4.44, 3.94, 9.92], [2.71, 0.45, 4.29], [5.97, 6.18, 4.31], [7.44, 5.67, 9.87], [3.75, 6.54, 6.68], [8.63, 5.85, 4.38], [3.83, 1.27, 0.9], [4.84, 9.01, 10.68], [4.7, 9.05, 8.17], [5.95, 6.49, 1.52], [7.57, 3.1, 6.66]], "Sc": [[1.87, 9.11, 3.19], [1.85, 0.71, 0.13]], "Zr": [[9.22, 4.21, 3.32], [4.43, 4.93, 1.2], [5.7, 7.61, 6.89], [4.84, 0.02, 4.92]]}}, "density": {"method": "The volume that VASP's r²SCAN+rVV10 gave after the learned potential's quench.", "known_error": "It was 4% from the measured density (root mean square) in 45 oxide glasses and dense films.", "g_per_cm3": 9.49}, "thermal_conductivity": {"method": "Calculated by the harmonic theory of Allen and Feldman, in r²SCAN+rVV10 without spin, by our plane-wave PAW DFT code. That relaxed the cell's atoms again at its volume, to 0.003 eV/Å, and found its force constants by perturbation theory, at 500 eV and Γ. They were interpolated to 4×4×4 wavevectors, with the long-ranged forces of the Born charges. A mode's diffusivity sums its couplings to the others by the heat flux, and we gave that sum's delta function a Gaussian's standard deviation of 1.1 meV, which is four spacings of the lower half of the modes. The modes have Bose–Einstein statistics, and the structure is frozen at every temperature. Anharmonicity, the long free paths of sound waves, any electrons' heat and a film's interfaces are left out.", "known_error": "It usually reads low, and it failed its check on films. For about 55 bulk oxide glasses at room temperature, it gave a median 0.8 of the measured value, and 0.65 to 1.1 for eight in ten. About a quarter of those were measured as diffusivities, which we multiplied by our own heat capacities. For 19 oxide and nitride films the median was 0.8 too, but that range was 0.5 to 1.6, and it predicted the changes between one laboratory's films no better than assuming none. In–Zn and In–Ga–Zn oxides read 0.45 to 0.75, and no oxide of Hf or Zr could be checked. Other temperatures are nearly unchecked, and the cold values can be much lower still, as Si₃N₄'s was at 100 K.", "at_300_k_w_per_m_k": 0.843, "along_x_y_and_z_at_300_k_w_per_m_k": [0.825, 0.86, 0.845], "by_temperature_w_per_m_k": {"100 K": 0.425, "150 K": 0.576, "200 K": 0.693, "250 K": 0.78, "300 K": 0.843, "400 K": 0.922, "500 K": 0.967, "600 K": 0.993}}, "dielectric_response": {"method": "Perturbation theory in r²SCAN+rVV10 by our DFT code, on a shifted 2×2×2 mesh, with the ions' part from the harmonic modes at Γ. One soft mode can dominate that part in a cell.", "known_error": "These weren't themselves checked against measurements. In 356 oxide cells both constants were a median 2% above those of a method in VASP, whose static constant erred by about 25% against measured oxides. That one was 1.6 to 1.8 times too high for five of nine films with much La or Zr, and only 0.4 to 0.6 of the four highest measured constants, those of Nb₂O₅, SrTa₂O₆, LaLuO₃ and a bismuth borate.", "electronic_dielectric_constant": 6.24, "static_dielectric_constant": 29.9, "mean_born_charges_e": {"Hf": 4.9, "N": -3.41, "O": -2.77, "Sc": 3.73, "Zr": 5.28}}, "notes_on_the_results": {"remarks": ["3 of the 6 melts showed Bragg peaks at first, and ended amorphous only when cooled again, faster."]}, "run_times": ["r²SCAN+rVV10 relaxation, perturbation theory with a field and Allen–Feldman sums in our DFT code (98 atoms): 874 s on 16 vCPUs (AMD EPYC)."]}